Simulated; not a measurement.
{"fragment": "SiCl2", "formula": "SiCl2", "face": "hexagonal MoSi₂(10-11)", "about": "Part of a network of reactions for the thermal atomic layer deposition of MoSi2 on itself. The slab was cut from the crystal at rev-vdW-DF2's lattice (a = 4.612, c = 6.600 Å), and is 6.8 Å thick, with its lowest 45% of atoms held and Si outermost. In rev-vdW-DF2 it had the lowest surface energy, by only 0.7%, of 24 endings of 6 low-index faces that aren't polar, each in its smallest cell, at chemical potentials midway between those of the film's equilibria with its two neighbouring solids. In rev-vdW-DF2's tests of this slab with Cl, CO and an adatom, a finer k-mesh than the energies' moved an energy of adsorption by up to 0.02 eV (1.5%), a wider cell (where the site was the same) by 0.02 eV (1.3%), and more held layers by 0.03 eV (2.0%), where the percentages are of those energies' mean size. The solid MoSi2 of a cycle's reactions is the usual form, against which this one's static energy is +0.028 eV an atom in rev-vdW-DF2. The film is taken to be this form of the crystal, though it may grow in another, or be amorphous.", "method": "Plane-wave PAW DFT. rev-vdW-DF2 made the structures and vibrations, from starts that learned potentials proposed, and r²SCAN+rVV10, optB88-vdW and RPBE are single points on those structures. optB88-vdW is close kin to rev-vdW-DF2, so their agreement shows little, and RPBE has no dispersion, so it binds large fragments too weakly. A star marks what is adsorbed. Each fragment is alone in its cell on a clean face, where a film that grows is crowded and rough. Energies are electronic, with no zero-point energy unless they say so. The slab is Mo18Si42, with its lowest 27 atoms held, in a cell of 1.07 nm² by 22.5 Å, with a dipole correction. Its k-mesh is 2×2 shifted for structures and 3×3 for energies, which are extrapolated from a Gaussian smearing of 0.2 eV. Each energy had a search for lower electronic states. rev-vdW-DF2's also tested for a magnet, and the other methods have spin only where it found one. Free molecules and solids were relaxed in rev-vdW-DF2 too, in cells and meshes of their own, and each method has one cutoff for them and the slab. Atoms count as bonded within 1.22 times the sum of their covalent radii plus 0.1 Å, and hollows of different stacking aren't told apart. Wavenumbers are with the slab held still, so by the reduced mass the stretch of a bond to one of its atoms is too low, by up to about half where that atom is much the lighter.", "search": "The learned potential PET-MAD relaxed 112 starts, which were made by docking it at random sites. It then tried 64 changes to the lowest. Another learned potential relaxed 144 more starts. DFT relaxed 5 of the proposed structures.", "known_errors": ["Against 9 binding energies of H, O and small molecules on Ru, Rh and Ir, derived from measurements, the mean absolute error was 0.33 eV (29% of the mean size) in rev-vdW-DF2, 0.49 (43%) in r²SCAN+rVV10, 0.33 (29%) in optB88-vdW and 0.29 (25%) in RPBE. In rev-vdW-DF2, all of them were too strong. RPBE's error is mostly that of NH₃ and two alkanes, which it binds too weakly or not at all. In rev-vdW-DF2, 7 differences between them of over 0.2 eV (0.61 on average) were 25% off, and 100% had the right sign. So rev-vdW-DF2 missed our pass mark (0.2 eV and 25%, with differences under 50% off and 85% right in sign). Trends between faces are barely tested. No measured case had a halogen, a precursor or a large ligand, or was on Mo or a compound.", "A random 75 early fragments were searched again, about three times as hard and from another seed. In rev-vdW-DF2 that found a state over 0.1 eV lower (3% of a mean formation energy) in 6 of them, by at most 0.8 eV. The larger ones among them had had about 50 to 65 starts on PET-MAD, where later ones have 112."], "first_starts_that_became_something_else_on_PET-MAD": {"SiCl* + Cl*": 20}, "adsorption_energy_eV": {"reaction": "SiCl2(g) → SiCl2*", "rev-vdW-DF2": -2.4, "r²SCAN+rVV10": -2.75, "optB88-vdW": -2.37, "RPBE": -1.62, "range": "1.13 eV, 49% of their mean size (0.38 eV without RPBE)", "signs": "agree"}, "formation_energy_eV": {"reaction": "2 HCl(g) + SiH4(g) → SiCl2* + 3 H2(g)", "rev-vdW-DF2": -2.6, "r²SCAN+rVV10": -2.66, "optB88-vdW": -2.63, "RPBE": -1.7, "range": "0.96 eV, 40% of their mean size (0.06 eV without RPBE)", "signs": "agree"}, "desorption": {"about": "Whole, by detailed balance with an ideal gas, assuming that every collision sticks with no barrier, on 15 sites a nm². It may react sooner. The adsorbate's atoms vibrate harmonically on a rigid slab, with imaginary modes and those under 50 cm⁻¹ raised to that, which understates the entropy of what is loosely bound.", "°C": [200, 300, 400], "rev-vdW-DF2_zero_point_change_on_adsorbing_eV": 0.05, "free_energy_of_adsorption_at_10_Pa_eV": {"rev-vdW-DF2": [-1.07, -0.81, -0.55], "r²SCAN+rVV10": [-1.42, -1.16, -0.9], "optB88-vdW": [-1.05, -0.79, -0.53], "RPBE": [-0.29, -0.03, 0.22]}, "log10_rate_constant_per_s": {"rev-vdW-DF2": [-7.5, -3.3, -0.3], "r²SCAN+rVV10": [-11.2, -6.3, -2.9], "optB88-vdW": [-7.3, -3.1, -0.1], "RPBE": [0.8, 3.6, 5.5], "range": [12.0, 9.9, 8.4], "range_without_RPBE": [3.9, 3.2, 2.8]}}, "in_rev-vdW-DF2": {"bonded": "Si to 1 Mo and 1 Si", "bonds_to_the_slab_Å": {"Si2–Si(s)": [2.43], "Si2–Mo(s)": [2.49]}, "own_bonds_Å": {"Cl1–Si2": 2.1, "Si2–Cl3": 2.09}, "bader_charge_e": -0.17, "bader_charges_e": {"Cl1": -0.74, "Si2": 1.3, "Cl3": -0.74}, "work_function_eV": {"clean": 5.07, "with_it": 5.32}, "d_band_centre_of_the_bonded_atoms_when_clean_eV": -0.1, "largest_move_of_a_slab_atom_Å": 0.57, "wavenumbers_cm-1": "36 71 77 125 131 234 241 480 502", "poses_and_their_eV_above_it_on_the_structures_mesh": [["Si to 1 Mo and 1 Si", 0.0], ["Si to 2 Si", 0.43]], "structure_Å": "Cl1 0.00 0.00 2.25; Si2 -0.92 1.55 1.18; Cl3 -1.43 2.88 2.69; Mo(s) -0.37 2.17 -1.18; Si(s) -2.94 0.64 0.18"}, "doubts": ["Some of these results are doubtful; see the notes after them."], "notes_on_the_results": {"doubts": ["In DFT 2 of its 5 starts didn't stay whole, and the lowest of those became SiCl* + Cl*, so this minimum may be a high and short-lived one, whose energy is no guide to how strongly the face binds it."]}, "run_times": ["a search for a fragment's poses with the learned potential PET-MAD (63 atoms): 404 s on 16 vCPUs (Intel Xeon).", "relaxations with a learned potential, and not DFT (63 atoms): 18 s on one shared H100.", "rev-vdW-DF2 relaxation of a slab, 6 runs (60 to 63 atoms): 34 to 202 s each on 16 vCPUs (AMD EPYC, Intel Xeon).", "rev-vdW-DF2 single point on a slab, with a search for lower electronic states, 3 runs (60 to 63 atoms): 17 to 202 s each on 16 vCPUs (AMD EPYC, Intel Xeon).", "r²SCAN+rVV10 single point on a slab, with a search for lower electronic states, 2 runs (60 to 63 atoms): 54 to 61 s each on 16 vCPUs (AMD EPYC).", "optB88-vdW single point on a slab, with a search for lower electronic states, 2 runs (60 to 63 atoms): 31 to 101 s each on 16 vCPUs (AMD EPYC, Intel Xeon).", "RPBE single point on a slab, with a search for lower electronic states, 2 runs (60 to 63 atoms): 13 to 34 s each on 16 vCPUs (AMD EPYC, Intel Xeon).", "rev-vdW-DF2 force constants of an adsorbate by finite differences in the DFT code (63 atoms): 184 s on 16 vCPUs (Intel Xeon)."]}